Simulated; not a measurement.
{"series": "β-hydride elimination, as the cover of the other sites changes (reaction: C(CH₃)₃* → H* + CH₂C(CH₃)₂(g); crystal: Ge; face: (001)-2×1; other atom's group: H; at the two atoms of one dimer (Ge–C(CH₃)₃ and Ge–H))", "what_changes": "the cover of the other sites", "about": "These values are gathered from the members' own records, and the series may have further members that aren't given here. A pair of members is compared in the methods that have both. The methods disagree on it if two put it in opposite orders, each by more than any stated margin, and it's otherwise too close to tell if one is within that margin. Signs are counted likewise. A percentage is null where the mean size is within the margin. Agreement between methods doesn't show that they're right.", "quantities": [{"quantity": "the reaction energy, in eV", "methods_and_checks": ["Plane-wave PAW DFT on slabs in the DFT code, with no zero-point terms. A learned potential proposed the structures, r²SCAN+rVV10 converged them, and any other method is a single point on those. Too few measurements were found to check this sort of step. Against 2 barriers to ethylene's leaving from ethyl groups on Si(001), with and without Ge, with zero-point terms added and the lowest of our mechanisms for each, r²SCAN+rVV10 was off by 0.06 eV on average (3% of their mean size), and too high in 1. On the same structures the error was 0.17 eV (9%) in HSE06-D3(BJ), 0.16 eV (8%) in rev-vdW-DF2, 0.59 eV (31%) in RPBE. Both references rest on desorption peaks with an assumed prefactor, and are uncertain by about 15%. RPBE has no dispersion term, so can put a state that dispersion binds, as it does a large adsorbed molecule, far too high. The methods' agreement is therefore also counted without it."], "members": [{"member": "H", "r²SCAN+rVV10": 1.38, "HSE06-D3(BJ)": 1.49, "rev-vdW-DF2": 1.26, "RPBE": 0.43, "ωB97M-V": 1.42}, {"member": "none", "r²SCAN+rVV10": 1.52, "HSE06-D3(BJ)": 1.64, "rev-vdW-DF2": 1.41, "RPBE": 0.62}], "agreement": {"margin": 0.03, "all methods but RPBE": {"on_each_member's_sign": {"agree": 2, "disagree": 0}, "on_each_pair's_order": {"agree": 1, "disagree": 0}}, "all methods": {"on_each_member's_sign": {"agree": 2, "disagree": 0}, "on_each_pair's_order": {"agree": 1, "disagree": 0}}, "HSE06-D3(BJ) against r²SCAN+rVV10": {"on_each_member's_sign": {"agree": 2, "disagree": 0}, "on_each_pair's_order": {"agree": 1, "disagree": 0}, "mean_difference": 0.115, "mean_absolute_difference_as_percent_of_the_mean_size": 7.9, "mean_absolute_difference_in_changes_between_members_as_percent_of_their_mean_size": 7.1}, "rev-vdW-DF2 against r²SCAN+rVV10": {"on_each_member's_sign": {"agree": 2, "disagree": 0}, "on_each_pair's_order": {"agree": 1, "disagree": 0}, "mean_difference": -0.115, "mean_absolute_difference_as_percent_of_the_mean_size": 7.9, "mean_absolute_difference_in_changes_between_members_as_percent_of_their_mean_size": 7.1}, "RPBE against r²SCAN+rVV10": {"on_each_member's_sign": {"agree": 2, "disagree": 0}, "on_each_pair's_order": {"agree": 1, "disagree": 0}, "mean_difference": -0.925, "mean_absolute_difference_as_percent_of_the_mean_size": 63.8, "mean_absolute_difference_in_changes_between_members_as_percent_of_their_mean_size": 35.7}}}]}